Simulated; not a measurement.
{"formula": "Ca6AgZn", "space_group": "I4/mmm", "property": "electric field gradients and quadrupole couplings", "method": {"name": "r²SCAN", "program": "dft", "known_error": "In our tests on 74 crystals, 83 quadrupole couplings of various elements lay typically 10% from the measured ones, and within 25% four times in five, though small ones can be far off."}, "notes": ["The gradients are for atoms at rest. Vzz is the tensor's principal value of largest size. A coupling is the size of eQVzz/h, for the isotope's tabulated quadrupole moment Q (Stone, IAEA, INDC(NDS)-0833, 2021). A site's number counts its element's sites in the structure's order."], "caution": "Some of these results are doubtful; see the notes after them.", "structure": {"cell": {"a": 5.302, "c": 19.111}, "sites": [["Ca", "4e", 0, 0, 0.2507], ["Ca", "8g", 0, 0.5, 0.0929], ["Ag", "2a", 0, 0, 0], ["Zn", "2b", 0, 0, 0.5]], "relaxed_in": "r²SCAN", "starting_structure": "a calculated one from the Alexandria database"}, "values": {"sites": {"Ca1": {"Vzz_1e21_V_per_m2": -0.41, "asymmetry": 0.0, "isotope": "43Ca", "quadrupole_coupling_size_MHz": 0.407, "highest_NQR_line_MHz": 0.087}, "Ca2": {"Vzz_1e21_V_per_m2": 0.16, "asymmetry": 0.42, "isotope": "43Ca", "quadrupole_coupling_size_MHz": 0.154, "highest_NQR_line_MHz": 0.032}, "Ag": {"Vzz_1e21_V_per_m2": 1.03, "asymmetry": 0.0}, "Zn": {"Vzz_1e21_V_per_m2": -0.35, "asymmetry": 0.0, "Vzz_axis": "along c", "isotope": "67Zn", "quadrupole_coupling_size_MHz": 1.04, "highest_NQR_line_MHz": 0.313}}}, "ground_state": {"method": "r²SCAN", "program": "dft", "energy_above_hull_meV_per_atom": 25, "magnetic_order": "none"}, "notes_on_the_results": {"notes": ["At Zn, a coarser mesh of k-points changes the gradient by 7%.", "At Ca1, Ca2 and Ag, a coarser mesh of k-points may change the gradient by up to a quarter, or by 0.04 × 10²¹ V/m² where it is small."]}, "run_times": {"this_property": ["r²SCAN single point with electric field gradients (8 atoms, 1,728 k-points): 16 s on 16 vCPUs (AMD EPYC).", "r²SCAN single point with electric field gradients (8 atoms, 800 k-points): 30 s on 4 vCPUs (AMD EPYC).", "Together these used 6.3 vCPU-minutes."]}}